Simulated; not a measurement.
{"material": "amorphous Al₀.₆Mg₀.₄O₁.₃ on SiGe", "family": "amorphous insulators on silicon, germanium and other cubic channels", "design": {"channel": "SiGe", "host": "Al", "guest": "Mg", "share": 0.4, "nitrogen": 0}, "what": "one periodic stack of amorphous Al₀.₆Mg₀.₄O₁.₃ and SiGe(001), with two interfaces", "formula": "Al38Mg25Ge44O98Si44", "method": "A stack is periodic, with two abrupt interfaces on SiGe(001), and has no native oxide, interlayer, hydrogen or fixed charge. The insulator has just enough extra anions to take the electrons of the faces' cut bonds. The channel is an unstrained, ordered cell of eight atoms, and not a random alloy. The insulator was melted and quenched between the faces by the learned potential PET-MAD, with every mass set to 25 u, under restraints that keep the channel whole, its back bonds free of anions, the anions apart and the film unpolarised. Then r²SCAN relaxed it for up to about eight steps at one k-point, with the channel's inner planes held, and lined up the two sides by the potentials at their atoms. The insulator's edges are medians over 6 cells of the glass alone, which PET-MAD quenched and r²SCAN relaxed. They are from PBE0 with 1/ε∞ of exact exchange, in one snapshot of PET-MAD's zero-point and 300 K vibrations. The channel's edges are HSE06's at r²SCAN's lattice, with the valence edge raised as spin–orbit coupling raises r²SCAN's. The code is our DFT code, but for the channel's lattice and spin–orbit shift and the glass's ε∞, which are VASP's.", "check_against_measurements": {"summary": "This method failed its check, against internal photoemission from one group on 12 channels and photoemission from seven groups on silicon. Between channels, a change in the insulator's conduction edge over the channel's valence edge was 0.68 eV off (root mean square), where 0.5 was allowed and predicting no change gives 0.70. A change of insulator was 0.69 eV off for electrons, against 0.64, and 0.87 for holes, against 0.92. Without silica, both were about twice as far off as predicting no change. Against internal photoemission, the conduction edges of insulators other than silica lay 0.5 eV too low on silicon, on average, and 0.5 eV too high on germanium. Barriers for holes were 0.7 eV too high on average, and Al₂O₃'s and HfO₂'s on silicon 0.9 to 2.3 eV too high. Nine of the alloy channels weren't compared, SiGe among them. The channel's gap, which the barrier for electrons subtracts, is unchecked, as are the density, the permittivity and the bonds.", "properties": {}}, "caveats": ["The potential feels no long-range field, and it sets where the ions near the interface end up, and so the interface's dipole. Melting eight pairs again in r²SCAN moved their mean barriers by up to 0.7 eV, and the standard errors leave that out.", "A stack has a gap if r²SCAN gives it over 0.3 eV at its one k-point. The others are averaged in, and the mean is unsound if they are the majority.", "By our own rule, a cell is partly crystallised if its cations' strongest Bragg peak is over half a perfect crystal's. Glassy ones have 0.15 to 0.4 of it, and some lie between.", "The hybrid's gaps of these glasses can miss those of real films by about 2 eV either way. Silica's is 9.9 eV against a measured 8.9 (Afanas'ev and Stesmans, 2000)."], "this_stack": {"electron_barrier_ev": 2.931, "hole_barrier_ev": 3.04, "r2scan_gap_at_one_k_point_ev": 0.276}, "mean_of_all_stacks": {"electron_barrier_ev": 2.269, "hole_barrier_ev": 3.703, "percent_with_a_gap": 90.0}, "partly_crystallised": false, "strongest_bragg_peak_of_the_cations": 0.183, "mean_atom_of_the_channel_faces": {"bonds_to_insulator_anions": 2.0, "bonds_to_insulator_cations": 0.062, "bonds_along_the_face": 0.0, "share_with_under_four_bonds": 0.062}, "largest_force_left_ev_angstrom": 0.145, "quench_ps": 14.1, "structure_from_learned_potential": {"lattice_angstrom": [[11.106, 0.0, 0.0], [0.0, 11.106, 0.0], [0.0, 0.0, 31.708]], "sites_fractional": [["Si", 0.9893, 0.9933, 0.4376], ["Ge", 0.3044, 0.2681, 0.439], ["Si", 0.9776, 0.4639, 0.4386], ["Ge", 0.2605, 0.762, 0.4509], ["Si", 0.4965, 0.9619, 0.4417], ["Ge", 0.7628, 0.2726, 0.4223], ["Si", 0.5043, 0.4966, 0.4393], ["Ge", 0.7789, 0.7776, 0.4372], ["Si", 0.1314, 0.3699, 0.3977], ["Ge", 0.4014, 0.1172, 0.395], ["Si", 0.129, 0.8741, 0.3979], ["Ge", 0.3769, 0.6299, 0.3987], ["Si", 0.6226, 0.3957, 0.3874], ["Ge", 0.8917, 0.1262, 0.3889], ["Si", 0.6272, 0.8703, 0.3926], ["Ge", 0.8953, 0.6267, 0.3963], ["Si", 0.014, 0.2541, 0.3491], ["Ge", 0.2506, 0.0044, 0.3531], ["Si", 0.0112, 0.7543, 0.3513], ["Ge", 0.2498, 0.5042, 0.3532], ["Si", 0.5083, 0.253, 0.3492], ["Ge", 0.7483, 0.0032, 0.35], ["Si", 0.5018, 0.7456, 0.3511], ["Ge", 0.7576, 0.5154, 0.3491], ["Si", 0.1223, 0.125, 0.3065], ["Ge", 0.3778, 0.375, 0.3065], ["Si", 0.1223, 0.625, 0.3065], ["Ge", 0.3778, 0.875, 0.3065], ["Si", 0.6223, 0.125, 0.3065], ["Ge", 0.8778, 0.375, 0.3065], ["Si", 0.6223, 0.625, 0.3065], ["Ge", 0.8778, 0.875, 0.3065], ["Si", 0.0027, 0.0, 0.2627], ["Ge", 0.2472, 0.25, 0.2627], ["Si", 0.0027, 0.5, 0.2627], ["Ge", 0.2472, 0.75, 0.2627], ["Si", 0.5027, 0.0, 0.2627], ["Ge", 0.7472, 0.25, 0.2627], ["Si", 0.5027, 0.5, 0.2627], ["Ge", 0.7472, 0.75, 0.2627], ["Si", 0.1223, 0.375, 0.2189], ["Ge", 0.3778, 0.125, 0.2189], ["Si", 0.1223, 0.875, 0.2189], ["Ge", 0.3778, 0.625, 0.2189], ["Si", 0.6223, 0.375, 0.2189], ["Ge", 0.8778, 0.125, 0.2189], ["Si", 0.6223, 0.875, 0.2189], ["Ge", 0.8778, 0.625, 0.2189], ["Si", 0.0027, 0.25, 0.1751], ["Ge", 0.2472, 0.0, 0.1751], ["Si", 0.0027, 0.75, 0.1751], ["Ge", 0.2472, 0.5, 0.1751], ["Si", 0.5027, 0.25, 0.1751], ["Ge", 0.7472, 0.0, 0.1751], ["Si", 0.5027, 0.75, 0.1751], ["Ge", 0.7472, 0.5, 0.1751], ["Si", 0.1223, 0.125, 0.1313], ["Ge", 0.3778, 0.375, 0.1313], ["Si", 0.1223, 0.625, 0.1313], ["Ge", 0.3778, 0.875, 0.1313], ["Si", 0.6223, 0.125, 0.1313], ["Ge", 0.8778, 0.375, 0.1313], ["Si", 0.6223, 0.625, 0.1313], ["Ge", 0.8778, 0.875, 0.1313], ["Si", 0.0109, 0.9953, 0.089], ["Ge", 0.2521, 0.2458, 0.0854], ["Si", 0.0085, 0.4967, 0.0846], ["Ge", 0.2437, 0.7507, 0.0837], ["Si", 0.5058, 0.9981, 0.0848], ["Ge", 0.7518, 0.2442, 0.0865], ["Si", 0.4984, 0.5035, 0.0894], ["Ge", 0.7518, 0.7457, 0.0862], ["Si", 0.1247, 0.3649, 0.039], ["Ge", 0.3934, 0.1324, 0.039], ["Si", 0.1066, 0.8706, 0.0392], ["Ge", 0.3765, 0.6165, 0.0413], ["Si", 0.6191, 0.378, 0.0489], ["Ge", 0.8958, 0.1193, 0.0445], ["Si", 0.6191, 0.8605, 0.0409], ["Ge", 0.8911, 0.6294, 0.0404], ["Si", 0.0259, 0.2201, 0.9935], ["Ge", 0.2351, 0.0177, 0.0018], ["Si", 0.9722, 0.7516, 0.9814], ["Ge", 0.2686, 0.4715, 0.9938], ["Si", 0.5019, 0.2884, 0.9964], ["Ge", 0.7747, 0.9761, 0.0051], ["Si", 0.5199, 0.7094, 0.9956], ["Ge", 0.7368, 0.5087, 0.0061], ["O", 0.9801, 0.0449, 0.8731], ["Al", 0.2656, 0.2425, 0.8502], ["O", 0.3311, 0.3692, 0.8776], ["O", 0.64, 0.1736, 0.7066], ["O", 0.5426, 0.2835, 0.6207], ["Mg", 0.5203, 0.202, 0.49], ["O", 0.166, 0.9168, 0.6131], ["Mg", 0.6019, 0.9066, 0.54], ["Al", 0.3008, 0.6029, 0.7629], ["Mg", 0.7685, 0.9113, 0.6648], ["O", 0.7873, 0.9975, 0.8141], ["O", 0.2594, 0.9991, 0.8046], ["Al", 0.6601, 0.6358, 0.5224], ["O", 0.2878, 0.2458, 0.7051], ["O", 0.5204, 0.0307, 0.8121], ["Mg", 0.7803, 0.2657, 0.9449], ["Al", 0.8076, 0.8098, 0.9158], ["O", 0.964, 0.2489, 0.948], ["Al", 0.0144, 0.152, 0.5227], ["Al", 0.5725, 0.5307, 0.7458], ["Al", 0.4709, 0.9699, 0.6271], ["Al", 0.129, 0.9982, 0.7738], ["Mg", 0.9503, 0.5148, 0.8263], ["Al", 0.6803, 0.2913, 0.7413], ["O", 0.1312, 0.1266, 0.9754], ["O", 0.6111, 0.7875, 0.8153], ["O", 0.8653, 0.3737, 0.4513], ["O", 0.2605, 0.1227, 0.887], ["Al", 0.2645, 0.258, 0.5383], ["O", 0.7242, 0.3069, 0.7934], ["Al", 0.4291, 0.4719, 0.8495], ["Al", 0.8553, 0.061, 0.5794], ["O", 0.1818, 0.9579, 0.7229], ["O", 0.8107, 0.7313, 0.6667], ["Al", 0.3906, 0.0764, 0.7884], ["O", 0.4312, 0.3707, 0.452], ["O", 0.0449, 0.0657, 0.4769], ["O", 0.152, 0.7019, 0.7537], ["O", 0.3477, 0.3739, 0.5591], ["O", 0.4651, 0.6216, 0.8615], ["O", 0.0698, 0.7734, 0.6707], ["Mg", 0.4876, 0.2839, 0.9053], ["Mg", 0.2864, 0.8459, 0.8363], ["O", 0.76, 0.1654, 0.607], ["Al", 0.7008, 0.6133, 0.6602], ["O", 0.0518, 0.3369, 0.6973], ["Al", 0.0352, 0.9014, 0.8596], ["Mg", 0.0005, 0.1653, 0.6995], ["Al", 0.6402, 0.9396, 0.8001], ["O", 0.145, 0.5145, 0.5581], ["O", 0.5516, 0.0267, 0.5836], ["O", 0.718, 0.0848, 0.9696], ["Mg", 0.5258, 0.4134, 0.5713], ["O", 0.8623, 0.9228, 0.4516], ["O", 0.3378, 0.2251, 0.8012], ["O", 0.4315, 0.5583, 0.5901], ["O", 0.9022, 0.4238, 0.5522], ["O", 0.1082, 0.2826, 0.522], ["O", 0.8575, 0.1668, 0.5254], ["O", 0.059, 0.5663, 0.8722], ["Al", 0.044, 0.4305, 0.5296], ["Al", 0.9579, 0.6623, 0.6637], ["Al", 0.367, 0.0185, 0.9071], ["O", 0.0586, 0.883, 0.8053], ["O", 0.1551, 0.8116, 0.8796], ["O", 0.2949, 0.9613, 0.9537], ["Mg", 0.8228, 0.6803, 0.7348], ["Al", 0.0101, 0.7526, 0.7764], ["O", 0.6199, 0.5542, 0.7994], ["Al", 0.9399, 0.4191, 0.7245], ["O", 0.2122, 0.5175, 0.9457], ["O", 0.2626, 0.1594, 0.5803], ["O", 0.4128, 0.0527, 0.7327], ["Al", 0.2043, 0.3789, 0.6897], ["O", 0.5661, 0.005, 0.485], ["O", 0.7933, 0.4981, 0.8562], ["O", 0.5572, 0.7398, 0.5472], ["O", 0.6837, 0.5913, 0.7148], ["O", 0.9741, 0.407, 0.7791], ["Al", 0.0416, 0.6971, 0.902], ["O", 0.8744, 0.921, 0.6117], ["Mg", 0.1677, 0.4443, 0.8928], ["Mg", 0.7795, 0.5552, 0.915], ["O", 0.3701, 0.4887, 0.7985], ["Al", 0.4933, 0.6775, 0.8078], ["O", 0.6007, 0.2527, 0.5401], ["O", 0.1279, 0.1028, 0.6604], ["O", 0.7828, 0.4368, 0.959], ["O", 0.8655, 0.8652, 0.9695], ["O", 0.2193, 0.6617, 0.6063], ["O", 0.012, 0.7671, 0.5517], ["O", 0.9262, 0.8008, 0.8776], ["Al", 0.6807, 0.4169, 0.8283], ["Mg", 0.7106, 0.3017, 0.6545], ["O", 0.0207, 0.0891, 0.5743], ["O", 0.1108, 0.2859, 0.8559], ["O", 0.5739, 0.5614, 0.4762], ["O", 0.5723, 0.9348, 0.6696], ["Mg", 0.8535, 0.9871, 0.7513], ["O", 0.3871, 0.3636, 0.9767], ["Mg", 0.4823, 0.7572, 0.6919], ["Al", 0.158, 0.0709, 0.606], ["Al", 0.6514, 0.0733, 0.9197], ["O", 0.544, 0.3802, 0.7372], ["Mg", 0.0825, 0.1593, 0.9062], ["O", 0.4608, 0.6432, 0.7415], ["O", 0.0245, 0.115, 0.7653], ["O", 0.9206, 0.8271, 0.7404], ["Al", 0.2818, 0.5002, 0.5925], ["O", 0.905, 0.6705, 0.9399], ["O", 0.7311, 0.7411, 0.4868], ["Mg", 0.3702, 0.3474, 0.7543], ["O", 0.5575, 0.3831, 0.8607], ["O", 0.0409, 0.5065, 0.4807], ["Mg", 0.0166, 0.9393, 0.655], ["O", 0.4075, 0.8332, 0.6079], ["O", 0.9628, 0.597, 0.6131], ["O", 0.3812, 0.88, 0.4504], ["O", 0.6847, 0.1986, 0.4627], ["O", 0.7823, 0.9469, 0.5418], ["Al", 0.259, 0.7993, 0.6279], ["O", 0.2579, 0.4032, 0.6377], ["O", 0.8943, 0.6609, 0.7971], ["O", 0.5898, 0.2753, 0.9559], ["O", 0.6997, 0.7068, 0.8968], ["O", 0.6805, 0.4887, 0.5468], ["O", 0.392, 0.8759, 0.8847], ["Al", 0.61, 0.1743, 0.588], ["Mg", 0.7619, 0.0516, 0.4903], ["O", 0.3697, 0.0719, 0.6488], ["O", 0.3441, 0.7283, 0.7985], ["O", 0.7435, 0.4847, 0.6313], ["Mg", 0.2767, 0.7956, 0.9324], ["O", 0.6315, 0.6189, 0.9828], ["Al", 0.4928, 0.699, 0.5957], ["O", 0.7492, 0.1729, 0.8909], ["Al", 0.1784, 0.799, 0.7103], ["Al", 0.8203, 0.5327, 0.5838], ["O", 0.668, 0.9458, 0.7447], ["O", 0.7809, 0.6825, 0.5653], ["O", 0.8055, 0.339, 0.7091], ["Al", 0.0803, 0.6513, 0.5791], ["O", 0.5715, 0.6881, 0.644], ["O", 0.2618, 0.481, 0.7277], ["Mg", 0.0201, 0.2573, 0.8017], ["Mg", 0.5251, 0.7535, 0.8956], ["Al", 0.8192, 0.0499, 0.8647], ["O", 0.7317, 0.9461, 0.8987], ["O", 0.8896, 0.027, 0.6903], ["Mg", 0.7645, 0.3286, 0.5277], ["Al", 0.5675, 0.0373, 0.7145], ["O", 0.3293, 0.2011, 0.4905], ["O", 0.3109, 0.7836, 0.6815], ["O", 0.5002, 0.1006, 0.9099], ["Mg", 0.3622, 0.2535, 0.6278], ["O", 0.0999, 0.751, 0.954], ["Mg", 0.7427, 0.6717, 0.8338], ["Al", 0.278, 0.0863, 0.6947], ["O", 0.4494, 0.7466, 0.9532], ["O", 0.9428, 0.5696, 0.7078], ["Al", 0.8689, 0.8161, 0.5657]]}, "structure_after_r2scan": {"lattice_angstrom": [[11.106, 0.0, 0.0], [0.0, 11.106, 0.0], [0.0, 0.0, 31.708]], "sites_fractional": [["Si", 0.9808, 0.99, 0.4414], ["Ge", 0.2929, 0.2703, 0.4404], ["Si", 0.974, 0.4666, 0.44], ["Ge", 0.2608, 0.7659, 0.4576], ["Si", 0.4912, 0.9659, 0.4423], ["Ge", 0.7566, 0.2757, 0.4258], ["Si", 0.4943, 0.4969, 0.4407], ["Ge", 0.7694, 0.7763, 0.44], ["Si", 0.1256, 0.3725, 0.398], ["Ge", 0.3929, 0.1202, 0.3963], ["Si", 0.1263, 0.8718, 0.3994], ["Ge", 0.3674, 0.6346, 0.398], ["Si", 0.6179, 0.3959, 0.388], ["Ge", 0.8844, 0.1254, 0.3911], ["Si", 0.6229, 0.8705, 0.3939], ["Ge", 0.8892, 0.629, 0.3981], ["Si", 0.0103, 0.2512, 0.3505], ["Ge", 0.2467, 0.001, 0.3539], ["Si", 0.0087, 0.7537, 0.3524], ["Ge", 0.2484, 0.5022, 0.353], ["Si", 0.5055, 0.2515, 0.3502], ["Ge", 0.7459, 0.0007, 0.3507], ["Si", 0.4997, 0.7449, 0.3518], ["Ge", 0.7556, 0.5141, 0.3501], ["Si", 0.1223, 0.125, 0.3065], ["Ge", 0.3778, 0.375, 0.3065], ["Si", 0.1223, 0.625, 0.3065], ["Ge", 0.3778, 0.875, 0.3065], ["Si", 0.6223, 0.125, 0.3065], ["Ge", 0.8778, 0.375, 0.3065], ["Si", 0.6223, 0.625, 0.3065], ["Ge", 0.8778, 0.875, 0.3065], ["Si", 0.0027, 0.0, 0.2627], ["Ge", 0.2472, 0.25, 0.2627], ["Si", 0.0027, 0.5, 0.2627], ["Ge", 0.2472, 0.75, 0.2627], ["Si", 0.5027, 0.0, 0.2627], ["Ge", 0.7472, 0.25, 0.2627], ["Si", 0.5027, 0.5, 0.2627], ["Ge", 0.7472, 0.75, 0.2627], ["Si", 0.1223, 0.375, 0.2189], ["Ge", 0.3778, 0.125, 0.2189], ["Si", 0.1223, 0.875, 0.2189], ["Ge", 0.3778, 0.625, 0.2189], ["Si", 0.6223, 0.375, 0.2189], ["Ge", 0.8778, 0.125, 0.2189], ["Si", 0.6223, 0.875, 0.2189], ["Ge", 0.8778, 0.625, 0.2189], ["Si", 0.0027, 0.25, 0.1751], ["Ge", 0.2472, 0.0, 0.1751], ["Si", 0.0027, 0.75, 0.1751], ["Ge", 0.2472, 0.5, 0.1751], ["Si", 0.5027, 0.25, 0.1751], ["Ge", 0.7472, 0.0, 0.1751], ["Si", 0.5027, 0.75, 0.1751], ["Ge", 0.7472, 0.5, 0.1751], ["Si", 0.1223, 0.125, 0.1313], ["Ge", 0.3778, 0.375, 0.1313], ["Si", 0.1223, 0.625, 0.1313], ["Ge", 0.3778, 0.875, 0.1313], ["Si", 0.6223, 0.125, 0.1313], ["Ge", 0.8778, 0.375, 0.1313], ["Si", 0.6223, 0.625, 0.1313], ["Ge", 0.8778, 0.875, 0.1313], ["Si", 0.0078, 0.9974, 0.0897], ["Ge", 0.2497, 0.2472, 0.086], ["Si", 0.0043, 0.4997, 0.0855], ["Ge", 0.2406, 0.7524, 0.0847], ["Si", 0.5026, 0.9995, 0.0855], ["Ge", 0.7488, 0.2464, 0.0877], ["Si", 0.4951, 0.5053, 0.0898], ["Ge", 0.748, 0.7478, 0.0867], ["Si", 0.118, 0.3665, 0.0409], ["Ge", 0.387, 0.1302, 0.0394], ["Si", 0.1005, 0.8698, 0.0404], ["Ge", 0.3704, 0.6185, 0.042], ["Si", 0.6134, 0.3761, 0.05], ["Ge", 0.8878, 0.1206, 0.0462], ["Si", 0.613, 0.8617, 0.0416], ["Ge", 0.883, 0.6287, 0.0411], ["Si", 0.0173, 0.221, 0.9966], ["Ge", 0.2256, 0.0165, 0.0044], ["Si", 0.9565, 0.7531, 0.983], ["Ge", 0.2593, 0.4731, 0.9961], ["Si", 0.4919, 0.2889, 0.9988], ["Ge", 0.7656, 0.9796, 0.0075], ["Si", 0.5123, 0.712, 0.9965], ["Ge", 0.7276, 0.5082, 0.008], ["O", 0.9552, 0.0478, 0.875], ["Al", 0.2429, 0.2449, 0.8528], ["O", 0.3081, 0.3702, 0.881], ["O", 0.6145, 0.1725, 0.7101], ["O", 0.5207, 0.2839, 0.6234], ["Mg", 0.5065, 0.2043, 0.4917], ["O", 0.1435, 0.916, 0.6174], ["Mg", 0.5807, 0.9103, 0.5419], ["Al", 0.2708, 0.6042, 0.7659], ["Mg", 0.7437, 0.9132, 0.6664], ["O", 0.7571, 0.9959, 0.8175], ["O", 0.2311, 0.0047, 0.807], ["Al", 0.6419, 0.6381, 0.5252], ["O", 0.2567, 0.2461, 0.7111], ["O", 0.4899, 0.0301, 0.8163], ["Mg", 0.7695, 0.2666, 0.9469], ["Al", 0.7865, 0.8123, 0.9182], ["O", 0.9534, 0.2487, 0.9514], ["Al", 0.9969, 0.1508, 0.5264], ["Al", 0.5473, 0.5313, 0.7482], ["Al", 0.4458, 0.9718, 0.6292], ["Al", 0.1022, 0.001, 0.7754], ["Mg", 0.9259, 0.5172, 0.8287], ["Al", 0.6531, 0.2913, 0.744], ["O", 0.1233, 0.1283, 0.9804], ["O", 0.5797, 0.7881, 0.82], ["O", 0.8621, 0.3757, 0.4519], ["O", 0.2387, 0.1253, 0.8901], ["Al", 0.2444, 0.2559, 0.5402], ["O", 0.6967, 0.3031, 0.7963], ["Al", 0.4048, 0.4723, 0.8518], ["Al", 0.8337, 0.0613, 0.5818], ["O", 0.1552, 0.9589, 0.7249], ["O", 0.7845, 0.7315, 0.6685], ["Al", 0.3643, 0.0791, 0.7906], ["O", 0.4183, 0.3741, 0.4534], ["O", 0.0321, 0.0621, 0.4813], ["O", 0.1233, 0.7036, 0.7562], ["O", 0.3261, 0.3679, 0.5642], ["O", 0.4408, 0.6217, 0.8638], ["O", 0.0422, 0.7728, 0.6739], ["Mg", 0.4653, 0.286, 0.9081], ["Mg", 0.2629, 0.8518, 0.8378], ["O", 0.7372, 0.1649, 0.609], ["Al", 0.6743, 0.6145, 0.6616], ["O", 0.0247, 0.3391, 0.6998], ["Al", 0.0115, 0.9054, 0.8606], ["Mg", 0.977, 0.1663, 0.7018], ["Al", 0.6097, 0.9399, 0.8033], ["O", 0.1232, 0.5125, 0.5622], ["O", 0.5275, 0.028, 0.5858], ["O", 0.7044, 0.0899, 0.9735], ["Mg", 0.5045, 0.4146, 0.5736], ["O", 0.854, 0.9197, 0.4547], ["O", 0.3163, 0.2279, 0.8045], ["O", 0.4073, 0.5599, 0.5907], ["O", 0.881, 0.4256, 0.5533], ["O", 0.0887, 0.2822, 0.5245], ["O", 0.8402, 0.166, 0.5284], ["O", 0.0357, 0.5686, 0.8754], ["Al", 0.0248, 0.4304, 0.5319], ["Al", 0.9314, 0.6617, 0.6665], ["Al", 0.3467, 0.0202, 0.9086], ["O", 0.0307, 0.8859, 0.8066], ["O", 0.132, 0.8173, 0.8812], ["O", 0.2798, 0.9603, 0.9559], ["Mg", 0.7934, 0.6825, 0.7366], ["Al", 0.9809, 0.7553, 0.7781], ["O", 0.5959, 0.5532, 0.8018], ["Al", 0.913, 0.4204, 0.7272], ["O", 0.1999, 0.5183, 0.9485], ["O", 0.2403, 0.1523, 0.5805], ["O", 0.3867, 0.0529, 0.7353], ["Al", 0.1784, 0.3789, 0.6927], ["O", 0.5586, 0.0125, 0.4857], ["O", 0.769, 0.4967, 0.8587], ["O", 0.5363, 0.7425, 0.5487], ["O", 0.6542, 0.5943, 0.7162], ["O", 0.9472, 0.4081, 0.7819], ["Al", 0.0207, 0.7026, 0.9035], ["O", 0.8514, 0.9214, 0.6141], ["Mg", 0.1465, 0.4479, 0.8956], ["Mg", 0.76, 0.5573, 0.9168], ["O", 0.3401, 0.4896, 0.8019], ["Al", 0.4634, 0.677, 0.8094], ["O", 0.5785, 0.2544, 0.5431], ["O", 0.1054, 0.1061, 0.6626], ["O", 0.772, 0.4377, 0.9607], ["O", 0.8516, 0.8687, 0.9723], ["O", 0.1956, 0.6591, 0.611], ["O", 0.9906, 0.7649, 0.5557], ["O", 0.905, 0.8059, 0.8807], ["Al", 0.6562, 0.4158, 0.8305], ["Mg", 0.6858, 0.304, 0.6571], ["O", 0.9989, 0.0882, 0.5778], ["O", 0.0879, 0.288, 0.8585], ["O", 0.5558, 0.565, 0.4783], ["O", 0.5476, 0.9364, 0.6715], ["Mg", 0.8217, 0.9882, 0.7532], ["O", 0.3773, 0.3651, 0.9798], ["Mg", 0.4586, 0.7551, 0.695], ["Al", 0.1367, 0.0692, 0.6088], ["Al", 0.6311, 0.0802, 0.9242], ["O", 0.5172, 0.3811, 0.7404], ["Mg", 0.0608, 0.1612, 0.9067], ["O", 0.4361, 0.6453, 0.7465], ["O", 0.9986, 0.1182, 0.7677], ["O", 0.8882, 0.8285, 0.743], ["Al", 0.2589, 0.4995, 0.5961], ["O", 0.8852, 0.6745, 0.9426], ["O", 0.7189, 0.7384, 0.489], ["Mg", 0.3423, 0.3499, 0.7572], ["O", 0.5336, 0.3844, 0.8635], ["O", 0.0335, 0.5068, 0.4831], ["Mg", 0.9924, 0.9398, 0.658], ["O", 0.383, 0.8345, 0.6097], ["O", 0.9387, 0.5939, 0.6164], ["O", 0.3806, 0.8805, 0.4547], ["O", 0.6769, 0.2142, 0.4683], ["O", 0.7614, 0.9465, 0.544], ["Al", 0.2369, 0.7984, 0.6307], ["O", 0.2357, 0.4017, 0.6411], ["O", 0.868, 0.6633, 0.8004], ["O", 0.5767, 0.274, 0.9576], ["O", 0.6803, 0.7086, 0.899], ["O", 0.6591, 0.4897, 0.5488], ["O", 0.3688, 0.8771, 0.8865], ["Al", 0.5873, 0.1749, 0.5906], ["Mg", 0.7474, 0.0526, 0.4925], ["O", 0.3461, 0.0758, 0.6512], ["O", 0.3133, 0.7275, 0.8021], ["O", 0.7182, 0.4855, 0.6331], ["Mg", 0.2603, 0.7958, 0.9329], ["O", 0.6233, 0.6196, 0.9855], ["Al", 0.4686, 0.7008, 0.5968], ["O", 0.7299, 0.1751, 0.8941], ["Al", 0.1527, 0.7997, 0.7126], ["Al", 0.7978, 0.5322, 0.5859], ["O", 0.6361, 0.9443, 0.7481], ["O", 0.7584, 0.683, 0.5682], ["O", 0.777, 0.3427, 0.7122], ["Al", 0.0574, 0.6489, 0.5832], ["O", 0.5445, 0.6886, 0.6455], ["O", 0.235, 0.484, 0.73], ["Mg", 0.9959, 0.259, 0.804], ["Mg", 0.5069, 0.7591, 0.8942], ["Al", 0.7936, 0.0504, 0.8671], ["O", 0.7093, 0.9494, 0.9037], ["O", 0.8645, 0.0283, 0.6929], ["Mg", 0.7429, 0.3271, 0.5298], ["Al", 0.5401, 0.037, 0.7166], ["O", 0.3142, 0.205, 0.4921], ["O", 0.2867, 0.7834, 0.6846], ["O", 0.4787, 0.1021, 0.9145], ["Mg", 0.3392, 0.2554, 0.6266], ["O", 0.0838, 0.7508, 0.9557], ["Mg", 0.7148, 0.6706, 0.8355], ["Al", 0.253, 0.0895, 0.697], ["O", 0.4401, 0.7498, 0.9547], ["O", 0.9143, 0.5711, 0.7111], ["Al", 0.8476, 0.816, 0.5685]]}, "definitions": "The barrier for holes is the channel's valence edge less the insulator's, and that for electrons is the insulator's conduction edge less the channel's. By our own rule, the glass's valence edge passes over one filled level for every 20 anions, which in oxides usually puts it 0.2 to 0.7 eV under the highest, and with nitrogen can put it further. Its conduction edge passes over up to as many empty levels that are spread over fewer than ten atoms.", "run_times": ["r²SCAN and HSE06 on the channel's crystal in our DFT code (8 atoms): 40 s on 16 vCPUs (AMD EPYC).", "melt, quench and vibrations of the glass with PET-MAD, 6 runs (131 atoms): 1,795 to 3,274 s each on 4 vCPUs (AMD EPYC, Intel Xeon).", "r²SCAN relaxation of the glass in our DFT code, 6 runs (131 atoms): 74 to 202 s each on 16 vCPUs (AMD EPYC, Intel Xeon).", "levels of the glass in our DFT code, once with HSE06 and twice with dielectric-dependent PBE0, 6 runs (131 atoms): 227 to 406 s each on 16 vCPUs (AMD EPYC).", "melt and quench of the insulator on the channel with PET-MAD, 10 runs (249 atoms): 573 to 1,415 s each on 16 vCPUs (AMD EPYC, Intel Xeon).", "r²SCAN relaxation of the stack in our DFT code, 10 runs (249 atoms): 131 to 467 s each on 16 vCPUs (AMD EPYC, Intel Xeon)."]}